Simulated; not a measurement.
{"formula": "Li3BO3", "space_group": "P2_1/c", "property": "relaxed structure and ground state", "method": {"name": "r²SCANh", "program": "dft", "in_general": "The crystal is relaxed with density functional theory in a plane-wave PAW code, using r²SCANh, a hybrid of r²SCAN with a tenth of exact exchange, with spin. DFT starts from a learned potential's guess (PET-MAD or PET-OMat) where that lies near the starting structure, and from the starting structure too where the guess goes far. A few collinear magnetic orders are tried wherever a moment survives, and the relaxation keeps the starting symmetry unless such an order lowers it. All this is at 0 K, for perfectly ordered crystals, without zero-point energy, spin–orbit coupling, a Hubbard U or long-range dispersion forces. Here r²SCAN relaxes each crystal first and searches its magnetic orders. r²SCANh then relaxes it again on a coarser k-mesh, and its energy is corrected to the usual mesh by the change that r²SCAN shows between the two. That leaves an error of about 2 meV per atom in an insulator, and up to 20 in a metal. Where both functionals give a crystal no moments and a gap of over 0.15 eV, and r²SCAN shows that the coarser mesh displaces its structure, that is corrected in the same way."}, "structure": {"cell": {"a": 3.231, "b": 9.119, "c": 8.251, "beta": 100.98}, "sites": [["Li", "4e", 0.0091, 0.2324, 0.4831], ["Li", "4e", 0.224, 0.0232, 0.8881], ["Li", "4e", 0.4075, 0.5727, 0.8671], ["B", "4e", 0.3021, 0.1861, 0.246], ["O", "4e", 0.1364, 0.1735, 0.7217], ["O", "4e", 0.2727, 0.0935, 0.1121], ["O", "4e", 0.473, 0.1376, 0.4016]], "relaxed_in": "r²SCANh", "starting_structure": "a measured one from the Crystallography Open Database", "before_relaxation": {"space_group": "P2_1/c", "cell": {"a": 3.265, "b": 9.18, "c": 8.316, "beta": 101.05}, "sites": [["Li", "4e", 0.0066, 0.233, 0.4825], ["Li", "4e", 0.229, 0.0229, 0.887], ["Li", "4e", 0.4068, 0.5712, 0.8669], ["B", "4e", 0.302, 0.1859, 0.246], ["O", "4e", 0.1388, 0.1751, 0.7218], ["O", "4e", 0.2755, 0.0936, 0.1138], ["O", "4e", 0.4744, 0.1388, 0.4004]]}}, "values": {"volume_Å3_per_atom": 8.52, "density_g_per_cm3": 2.22, "formation_energy_eV_per_atom": -2.437, "band_gap_eV": 7.08, "least_direct_gap_eV": 7.08, "magnetic_order": "none"}, "measured": ["Measured at an unlisted temperature: a = 3.265 Å, b = 9.180 Å, c = 8.316 Å and β = 101.05° (Stewner, Acta Crystallographica B 27, 904, 1971; COD 2106065). The relaxed volume is 2.4% smaller. In the measured cell, the relaxed fractional coordinates put every atom within 0.02 Å of its measured place."], "notes_on_the_results": {"notes": ["Relaxed Li₃BO₃: space group P2_1/c, 28 atoms in the primitive cell, 8.52 Å³ per atom, 2.22 g/cm³", "Neighbours: Li1 has 5 O (4 at 1.94 to 2.01 and 1 at 2.43 Å). Li2 has 4 O (1 at 1.92, 2 at 1.93 and 1 at 1.94 Å) [LiO₄ tetrahedron, angles 96 to 115°]. Li3 has 4 O at 1.94 to 2.00 Å [LiO₄, with angles of 99 to 125°; 1 more O at 2.56 Å]. B has 3 O (1 at 1.37, 1 at 1.38 and 1 at 1.39 Å). O1 has 1 B at 1.39 Å and 5 Li (4 at 1.92 to 2.01 and 1 at 2.43 Å). O2 and O3 have 1 B at 1.37 to 1.38 Å and 4 Li at 1.93 to 2.01 Å. The shortest Li–B distance is 2.32 Å and Li–Li 2.35 Å.", "Formation energy: −2.437 eV per atom, from bcc Li (space group Im-3m), α-rhombohedral B (space group R-3m) and O₂ molecules.", "Magnetism: no moments.", "r²SCAN had relaxed the crystal to 8.59 Å³ per atom.", "Band gap (r²SCANh): 7.08 eV, direct, at Γ. On this structure r²SCAN's gap is 6.18 eV, and direct."]}, "run_times": {"this_calculation": ["The learned potential PET-MAD, first guess at the structure, which DFT may not use (28 atoms): 15 s on 4 vCPUs (Intel Xeon).", "r²SCAN single point, 3 runs (28 atoms): from 4 s (48 k-points, spin-polarised) to 14 s (180 k-points) on 16 vCPUs, summing to 26 s.", "r²SCAN single point (28 atoms, 20 k-points): 14 s on 4 vCPUs (Intel Xeon).", "r²SCAN relaxation (28 atoms, 48 k-points, 5 steps): 10 s on 16 vCPUs (AMD EPYC).", "r²SCANh relaxation (28 atoms, 20 k-points, 5 steps): 34 s on 16 vCPUs (AMD EPYC).", "r²SCAN single point with band energies, 2 runs (28 atoms, 48 k-points): 3 s (bands at 15 k-points) and 9 s (bands at 106 k-points) on 16 vCPUs.", "r²SCANh single point (28 atoms, 20 k-points): 17 s on 16 vCPUs (Intel Xeon).", "Together these used 28 vCPU-minutes."]}}